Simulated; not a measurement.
{"material": "amorphous Sc₀.₉Si₀.₁O₁.₅₅ on Si₃Ge", "family": "amorphous insulators on silicon, germanium and other cubic channels", "design": {"channel": "Si3Ge", "host": "Sc", "guest": "Si", "share": 0.1, "nitrogen": 0}, "what": "one cell of amorphous Sc₀.₉Si₀.₁O₁.₅₅", "formula": "Sc38O65Si4", "method": "Quenched from the melt with the learned potential PET-MAD, which also gave the vibrations, and relaxed with its cell in r²SCAN (our DFT code). The gap with vibrations is from one snapshot, so its difference from the gap at rest is noisy. A gap is at Γ. It passes over one filled level for every 20 anions, and up to as many empty ones that are spread over fewer than ten atoms. The number of empty levels that are passed over is 1 in r²SCAN, 0 in HSE06, and in dielectric-dependent PBE0 0 at rest and 0 in the snapshot. So those four gaps may not all end on the same level. With no empty level passed over in each, and the same filled ones, the gaps would be 4.29, 5.48, 6.21 and 5.81 eV. Our DFT code is version 0.2.0, and VASP is version 6.6.1, in our patched build r10. PET-MAD gives forces in two ways, as the gradient of its energy and by a quicker direct prediction, which needn't agree with it. This cell was quenched with the gradient, and the glasses in the method's own check against measurements with the direct forces. The optical permittivity is from r²SCAN in VASP.", "check_against_measurements": {"summary": "This method failed its check, against internal photoemission from one group on 12 channels and photoemission from seven groups on silicon. Between channels, a change in the insulator's conduction edge over the channel's valence edge was 0.68 eV off (root mean square), where 0.5 was allowed and predicting no change gives 0.70. A change of insulator was 0.69 eV off for electrons, against 0.64, and 0.87 for holes, against 0.92. Without silica, both were about twice as far off as predicting no change. Against internal photoemission, the conduction edges of insulators other than silica lay 0.5 eV too low on silicon, on average, and 0.5 eV too high on germanium. Barriers for holes were 0.7 eV too high on average, and Al₂O₃'s and HfO₂'s on silicon 0.9 to 2.3 eV too high. Nine of the alloy channels weren't compared, SiGe among them. The channel's gap, which the barrier for electrons subtracts, is unchecked, as are the density, the permittivity and the bonds.", "properties": {}}, "caveats": ["By our own rule, a cell is partly crystallised if its cations' strongest Bragg peak is over half a perfect crystal's. Glassy ones have 0.15 to 0.4 of it, and some lie between.", "The hybrid's gaps of these glasses can miss those of real films by about 2 eV either way. Silica's is 9.9 eV against a measured 8.9 (Afanas'ev and Stesmans, 2000)."], "quench_ps": 14.1, "partly_crystallised": false, "density_g_cm3": 3.583, "optical_permittivity_zz": 4.042, "gap_ev": {"r2scan": 4.407, "hse06": 5.478, "dielectric_dependent_pbe0": 6.213, "dielectric_dependent_pbe0_with_vibrations": 5.814}, "cations": {"Sc": {"anions_around": 5.921, "median_bond_angstrom": 2.12}, "Si": {"anions_around": 4.0, "median_bond_angstrom": 1.623}}, "largest_force_left_ev_angstrom": 0.072, "structure_from_learned_potential": {"lattice_angstrom": [[10.989, 0.0, 0.0], [0.0, 10.989, 0.0], [0.0, 0.0, 10.989]], "sites_fractional": [["O", 0.3687, 0.1233, 0.0765], ["Sc", 0.0478, 0.3597, 0.6336], ["O", 0.9491, 0.7272, 0.8663], ["O", 0.3739, 0.3469, 0.1547], ["Sc", 0.7254, 0.6843, 0.2528], ["Sc", 0.6216, 0.8578, 0.0609], ["Sc", 0.6387, 0.1626, 0.9063], ["Sc", 0.4818, 0.6424, 0.4708], ["Sc", 0.5614, 0.7843, 0.7245], ["Sc", 0.3724, 0.4637, 0.9716], ["O", 0.1449, 0.0331, 0.0876], ["O", 0.7162, 0.6798, 0.0572], ["O", 0.4466, 0.926, 0.7244], ["O", 0.924, 0.3216, 0.5012], ["O", 0.1764, 0.4973, 0.6081], ["O", 0.3409, 0.5848, 0.1366], ["O", 0.1725, 0.9759, 0.625], ["Sc", 0.8731, 0.5904, 0.7645], ["O", 0.2649, 0.3278, 0.9208], ["O", 0.8954, 0.6406, 0.201], ["O", 0.1772, 0.2275, 0.6704], ["O", 0.6524, 0.072, 0.5173], ["O", 0.1734, 0.2913, 0.4149], ["Sc", 0.8131, 0.9186, 0.8072], ["O", 0.2158, 0.8066, 0.1957], ["O", 0.4708, 0.1561, 0.8177], ["O", 0.4313, 0.8476, 0.0709], ["O", 0.631, 0.396, 0.2959], ["O", 0.7451, 0.7743, 0.7246], ["O", 0.6972, 0.8599, 0.232], ["O", 0.7021, 0.0561, 0.7531], ["O", 0.4206, 0.24, 0.5879], ["Sc", 0.9788, 0.4788, 0.1489], ["Sc", 0.4084, 0.9918, 0.9385], ["Sc", 0.7445, 0.3211, 0.1444], ["Si", 0.4016, 0.0463, 0.3532], ["O", 0.2135, 0.8449, 0.917], ["O", 0.9373, 0.208, 0.7177], ["O", 0.7956, 0.1829, 0.0129], ["Sc", 0.1861, 0.2247, 0.0425], ["O", 0.5361, 0.663, 0.2835], ["Sc", 0.516, 0.0821, 0.643], ["Si", 0.4497, 0.2182, 0.1527], ["O", 0.0772, 0.6294, 0.0752], ["O", 0.3905, 0.0268, 0.5023], ["O", 0.9676, 0.1147, 0.2198], ["O", 0.7175, 0.2923, 0.7879], ["Sc", 0.3095, 0.571, 0.7173], ["Sc", 0.073, 0.0975, 0.7571], ["O", 0.0459, 0.0803, 0.4369], ["Sc", 0.3888, 0.7847, 0.2432], ["Sc", 0.7868, 0.7145, 0.5466], ["Sc", 0.3217, 0.8551, 0.5919], ["O", 0.4623, 0.1771, 0.3024], ["O", 0.7767, 0.5298, 0.6209], ["Sc", 0.4897, 0.4987, 0.2159], ["Sc", 0.5075, 0.3414, 0.4583], ["O", 0.0811, 0.8154, 0.4052], ["Sc", 0.0685, 0.8093, 0.759], ["O", 0.8028, 0.9067, 0.9904], ["O", 0.4296, 0.6901, 0.6509], ["Sc", 0.9909, 0.9264, 0.5145], ["Sc", 0.23, 0.4239, 0.3026], ["O", 0.2033, 0.7319, 0.6643], ["O", 0.5581, 0.7236, 0.8999], ["O", 0.7071, 0.5436, 0.8473], ["Sc", 0.2152, 0.1323, 0.5085], ["Sc", 0.099, 0.9774, 0.2613], ["O", 0.7712, 0.6049, 0.4041], ["O", 0.2323, 0.0723, 0.8766], ["Sc", 0.6329, 0.4381, 0.6995], ["O", 0.0186, 0.9652, 0.898], ["O", 0.951, 0.9488, 0.6909], ["O", 0.2798, 0.5949, 0.8905], ["Sc", 0.9251, 0.0544, 0.0571], ["Sc", 0.7814, 0.4267, 0.4368], ["Sc", 0.6602, 0.9251, 0.4091], ["Sc", 0.0643, 0.7154, 0.2499], ["Sc", 0.1217, 0.6496, 0.5148], ["Sc", 0.2396, 0.6999, 0.035], ["O", 0.4361, 0.4356, 0.7873], ["O", 0.3941, 0.469, 0.3723], ["O", 0.6055, 0.7828, 0.5184], ["Si", 0.6323, 0.608, 0.9558], ["Sc", 0.3446, 0.2728, 0.7613], ["O", 0.112, 0.3447, 0.1756], ["O", 0.4843, 0.9368, 0.307], ["Sc", 0.0055, 0.2483, 0.3412], ["O", 0.5794, 0.2409, 0.0874], ["O", 0.9832, 0.8702, 0.1576], ["O", 0.8277, 0.8727, 0.4586], ["O", 0.1106, 0.5594, 0.3443], ["Sc", 0.9045, 0.7525, 0.0438], ["O", 0.9716, 0.4417, 0.7814], ["O", 0.0294, 0.1992, 0.9483], ["O", 0.5545, 0.5061, 0.0304], ["O", 0.8737, 0.3676, 0.2713], ["Sc", 0.8927, 0.3058, 0.8848], ["O", 0.5817, 0.0018, 0.9656], ["O", 0.8536, 0.4197, 0.034], ["Sc", 0.7745, 0.1876, 0.6321], ["Si", 0.1546, 0.9729, 0.9555], ["O", 0.5285, 0.4914, 0.5587], ["O", 0.3354, 0.7501, 0.4345], ["O", 0.2587, 0.0536, 0.323], ["O", 0.971, 0.6998, 0.6162], ["O", 0.6743, 0.3158, 0.5468]]}, "structure_after_r2scan": {"lattice_angstrom": [[11.176, -0.059, 0.257], [-0.059, 10.926, 0.02], [0.257, 0.02, 10.862]], "sites_fractional": [["O", 0.3725, 0.1225, 0.0748], ["Sc", 0.0572, 0.3549, 0.6178], ["O", 0.953, 0.7061, 0.8666], ["O", 0.3768, 0.3474, 0.1546], ["Sc", 0.7193, 0.6771, 0.2477], ["Sc", 0.6326, 0.8595, 0.0593], ["Sc", 0.6429, 0.1681, 0.9007], ["Sc", 0.4745, 0.6439, 0.4746], ["Sc", 0.5512, 0.7792, 0.7271], ["Sc", 0.3783, 0.4648, 0.9699], ["O", 0.1481, 0.0371, 0.0876], ["O", 0.715, 0.6816, 0.0495], ["O", 0.4476, 0.9277, 0.7256], ["O", 0.9142, 0.3171, 0.5016], ["O", 0.1769, 0.5024, 0.5982], ["O", 0.3483, 0.5944, 0.1376], ["O", 0.1577, 0.9687, 0.6291], ["Sc", 0.8747, 0.5828, 0.7585], ["O", 0.2634, 0.333, 0.926], ["O", 0.8917, 0.6356, 0.1929], ["O", 0.1802, 0.2243, 0.6712], ["O", 0.6342, 0.0768, 0.4923], ["O", 0.1554, 0.293, 0.4285], ["Sc", 0.7799, 0.9328, 0.804], ["O", 0.2163, 0.8053, 0.1981], ["O", 0.4776, 0.1579, 0.8269], ["O", 0.4565, 0.8646, 0.0872], ["O", 0.6319, 0.4021, 0.2912], ["O", 0.7334, 0.7782, 0.7276], ["O", 0.7013, 0.8558, 0.23], ["O", 0.696, 0.0744, 0.7276], ["O", 0.4335, 0.2476, 0.5989], ["Sc", 0.9795, 0.4758, 0.1439], ["Sc", 0.4242, 0.9912, 0.9349], ["Sc", 0.7454, 0.3176, 0.1432], ["Si", 0.3975, 0.0455, 0.3617], ["O", 0.2708, 0.8638, 0.9395], ["O", 0.9438, 0.2069, 0.7149], ["O", 0.798, 0.1772, 0.0058], ["Sc", 0.1852, 0.2239, 0.0451], ["O", 0.5312, 0.6639, 0.2869], ["Sc", 0.5217, 0.0878, 0.6383], ["Si", 0.449, 0.217, 0.1526], ["O", 0.0821, 0.6278, 0.077], ["O", 0.3758, 0.0355, 0.5131], ["O", 0.9642, 0.1121, 0.2182], ["O", 0.7273, 0.3001, 0.7873], ["Sc", 0.2967, 0.5687, 0.7203], ["Sc", 0.0714, 0.0962, 0.7667], ["O", 0.0386, 0.0758, 0.4369], ["Sc", 0.387, 0.7846, 0.2427], ["Sc", 0.7793, 0.7165, 0.5481], ["Sc", 0.316, 0.8579, 0.6071], ["O", 0.456, 0.1765, 0.3038], ["O", 0.7784, 0.5298, 0.6152], ["Sc", 0.4863, 0.4985, 0.2173], ["Sc", 0.5112, 0.3426, 0.4586], ["O", 0.0735, 0.8217, 0.4], ["Sc", 0.0493, 0.8108, 0.753], ["O", 0.8184, 0.9089, 0.9847], ["O", 0.4187, 0.6888, 0.6557], ["Sc", 0.9768, 0.9219, 0.522], ["Sc", 0.2245, 0.4235, 0.314], ["O", 0.1963, 0.7321, 0.6795], ["O", 0.5463, 0.7113, 0.9024], ["O", 0.707, 0.5426, 0.8431], ["Sc", 0.1998, 0.1221, 0.5083], ["Sc", 0.0989, 0.9735, 0.2637], ["O", 0.7707, 0.6114, 0.4004], ["O", 0.2433, 0.0845, 0.8719], ["Sc", 0.629, 0.4383, 0.6992], ["O", 0.0533, 0.9426, 0.8995], ["O", 0.9353, 0.9569, 0.7069], ["O", 0.2778, 0.5901, 0.8958], ["Sc", 0.9343, 0.0481, 0.0537], ["Sc", 0.7801, 0.4323, 0.4358], ["Sc", 0.6551, 0.9224, 0.405], ["Sc", 0.0554, 0.7149, 0.2485], ["Sc", 0.1369, 0.6634, 0.5079], ["Sc", 0.2425, 0.6998, 0.0371], ["O", 0.4368, 0.4342, 0.787], ["O", 0.3893, 0.4627, 0.3779], ["O", 0.5998, 0.7786, 0.5227], ["Si", 0.6311, 0.6054, 0.9543], ["Sc", 0.3435, 0.2623, 0.7694], ["O", 0.1122, 0.3424, 0.1834], ["O", 0.4776, 0.9306, 0.3248], ["Sc", 0.9985, 0.2452, 0.3383], ["O", 0.5823, 0.2336, 0.0888], ["O", 0.9867, 0.8685, 0.1556], ["O", 0.8185, 0.8802, 0.4657], ["O", 0.1099, 0.5629, 0.3467], ["Sc", 0.908, 0.7526, 0.0386], ["O", 0.9754, 0.4389, 0.7693], ["O", 0.0315, 0.1908, 0.9434], ["O", 0.5585, 0.4987, 0.0327], ["O", 0.8711, 0.3648, 0.2688], ["Sc", 0.8973, 0.3027, 0.8798], ["O", 0.6061, 0.984, 0.9286], ["O", 0.8586, 0.4163, 0.0305], ["Sc", 0.7874, 0.2046, 0.6254], ["Si", 0.1806, 0.9752, 0.956], ["O", 0.5392, 0.4982, 0.5522], ["O", 0.3164, 0.744, 0.4485], ["O", 0.2578, 0.049, 0.3274], ["O", 0.9672, 0.7168, 0.6088], ["O", 0.6735, 0.3182, 0.546]]}, "run_times": ["r²SCAN and HSE06 on the channel's crystal in our DFT code (8 atoms): 120 s on 16 vCPUs (Intel Xeon).", "melt and quench of the insulator on the channel with PET-MAD, 10 runs (229 atoms): 1,013 to 1,483 s each on 16 vCPUs (AMD EPYC, Intel Xeon).", "r²SCAN relaxation of the stack in our DFT code, 10 runs (229 atoms): 141 to 618 s each on 16 vCPUs (AMD EPYC, Intel Xeon).", "melt, quench and vibrations of the glass with PET-MAD, on its energy's gradient, 6 runs (107 atoms): 3,267 to 3,553 s each on 4 vCPUs (AMD EPYC).", "r²SCAN relaxation of the glass in our DFT code, 6 runs (107 atoms): 120 to 359 s each on 16 vCPUs (AMD EPYC, Intel Xeon).", "levels of the glass in our DFT code, once with HSE06 and twice with dielectric-dependent PBE0, 6 runs (107 atoms): 250 to 1,252 s each on 16 vCPUs (AMD EPYC, Intel Xeon)."]}